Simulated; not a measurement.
{"formula": "Ba2MnIrO6", "space_group": "Fm-3m", "property": "magnetic ground state among collinear orders", "method": {"name": "r²SCAN+U (U = 1.7 eV on Mn)", "program": "dft", "known_error": "On oxides and halides with a U in our tests, it told rightly whether a magnet has a net moment or is an antiferromagnet in 158 of 184, missed measured ordered moments by 0.3 μB on average, and gave an order to 10 of 11 that really have none. Its competing phases and elements may have used one too. Put on one zero, their energies agreed within 0.13 meV per atom in nine of ten, but about one magnetic run in fifty ended in another state."}, "notes": ["The moments are spins alone, and a site's is that within a sphere whose radius is about 0.4 of its atom's shortest bond. That holds only a third to three quarters of a 4d or 5d ion's spin.", "The values with spin–orbit coupling rest on a further run, with no atom moved and the spins started along c. All the others leave it out.", "With spin–orbit coupling a gap in r²SCAN+U is usually too narrow, so it needn't be nearer the real one than the gap without.", "The magnetic orders were compared without spin–orbit coupling, which is strong on Ir, and can change which is lowest."], "caution": "Some of these results are doubtful; see the notes after them.", "structure": {"cell": {"a": 8.161}, "sites": [["Ba", "8c", 0.25, 0.25, 0.25], ["Mn", "4a", 0, 0, 0], ["Ir", "4b", 0.5, 0.5, 0.5], ["O", "24e", 0.2622, 0, 0]], "relaxed_in": "r²SCAN+U (U = 1.7 eV on Mn)", "starting_structure": "a calculated one from the Alexandria database"}, "values": {"magnetic_order": "ferrimagnetic", "kind_of_order_is_decided_in_this_method": true, "net_moment_μB_per_formula_unit": 2.0, "magnetisation_T": 0.17, "site_moments_μB": {"Mn": 4.13, "Ir": -1.06, "O": -0.16}, "with_spin_orbit": {"sizes_of_spin_moments_μB": {"Mn": 4.12, "Ir": 1.0, "O": 0.15}, "net_spin_moment_μB_per_formula_unit": 2.15}, "without_it_on_the_same_k_points": {"sizes_of_spin_moments_μB": {"Mn": 4.13, "Ir": 1.06, "O": 0.16}, "net_spin_moment_μB_per_formula_unit": 2.0}, "list_of_orders": [{"order": "the ground state's order (spins opposed in all of the Ir–Mn pairs at 4.08 Å)", "energy_meV_per_magnetic_atom": -76}, {"order": "spins opposed in 2/3 of the Ir–Mn pairs at 4.08 Å", "energy_meV_per_magnetic_atom": -69}, {"order": "spins opposed in half of the Ir–Mn pairs at 4.08 Å", "energy_meV_per_magnetic_atom": -64}, {"order": "spins opposed in 3/4 of the Ir–Mn pairs at 4.08 Å", "energy_meV_per_magnetic_atom": -59}, {"order": "parallel spins", "energy_meV_per_magnetic_atom": 0}]}, "ground_state": {"method": "r²SCAN+U", "program": "dft", "energy_above_hull_meV_per_atom": 21}, "notes_on_the_results": {"notes": ["By their coarse meshes of k-points, the list's energies can be several meV off.", "Spins are opposed in all of the Ir–Mn pairs at 4.08 Å and in none of the Ir–Ir pairs at 5.77 Å. The pairs that O bridges at over 140° are Ir–O–Mn at 4.08 Å (180°), all opposed.", "This is the lowest state found from 15 collinear starts. The list's distances and energies, per Mn or Ir atom, are from rougher runs with fewer k-points, on the structure relaxed from parallel spins. With the two compared states relaxed and with the full k-points, this state lies 82 meV per Mn or Ir atom below parallel spins. The list leaves out further states, from −44 up.", "The electrons with a U may settle in several states, and this is the lowest that a search found in this cell.", "The crystal has moments on Ir, which has no U, and in our tests on such compounds so narrow a gap in r²SCAN+U was typically a seventh of HSE06's."]}}